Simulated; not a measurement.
{"formula": "Y3Ag3TeS8", "space_group": "R-3m", "property": "band gap", "method": {"name": "HSE06, without phonons or spin–orbit coupling, but for the values that name the coupling", "program": "dft", "known_error": "In our tests on 80 compounds of Cu or Ag, HSE06 missed the measured gap by 0.35 eV on average, and was usually too narrow."}, "notes": ["The change that spin–orbit coupling makes to the gap is from HSE06 made self-consistent with it.", "Coordinates of k are in the reciprocal axes of the conventional cell."], "structure": {"cell": {"a": 7.95, "c": 18.737}, "sites": [["Ag", "9d", 0.5, 0, 0.5], ["Y", "9e", 0.5, 0, 0], ["Te", "3a", 0, 0, 0], ["S", "6c", 0, 0, 0.2542], ["S", "18h", 0.1614, 0.8386, 0.0786]], "relaxed_in": "r²SCAN", "starting_structure": "a calculated one from the Alexandria database"}, "values": {"band_gap_eV": 2.22, "gap_type": "indirect, but nearly direct", "valence_top_at": "zone-boundary point k = (0.5, 0, 0.5)", "conduction_bottom_at": "zone-boundary point k = (0, 0, 1.5)", "least_direct_gap_eV": 2.23, "least_direct_gap_at": "zone-boundary point k = (0.5, 0, 0.5)", "band_gap_with_spin_orbit_eV": 2.16, "gap_type_with_spin_orbit": "direct, or nearly so", "least_direct_gap_with_spin_orbit_eV": 2.16}, "ground_state": {"method": "r²SCAN", "program": "dft", "energy_above_hull_meV_per_atom": 51, "band_gap_eV": 1.65, "band_gap_with_spin_orbit_eV": 1.6, "magnetic_order": "none"}, "run_times": {"this_property": ["HSE06 single point with band energies, 2 runs (15 atoms): 18 s (16 k-points, bands at 2 k-points) and 37 s (3×3×3 k-mesh, bands at 3 k-points) on 16 vCPUs (AMD EPYC).", "HSE06+SOC single point with band energies (15 atoms, 16 k-points, bands at 2 k-points): 80 s on 32 vCPUs (AMD EPYC).", "Together these used 57 vCPU-minutes."]}}